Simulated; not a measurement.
{"material": "amorphous Hf₅₀La₂₉Zr₂₁ oxynitride with 17% N", "family": "amorphous high-κ oxides", "design": {"base": "Hf", "second": "Zr", "second_percent": 21, "third": "La", "third_percent": 29, "fourth": null, "fourth_percent": 0, "nitrogen": 17}, "nominal_atomic_percent": {"Hf": 18.45, "La": 10.7, "N": 10.73, "O": 52.37, "Zr": 7.75}, "method": "One cell of this glass, which learned potentials quenched from the melt and DFT then relaxed. One cell's values scatter about the glass's. Springs kept the hot anions from pairing. So fast a quench leaves more disorder than a real glass has, and the composition may really crystallise or unmix. VASP then calculated the cells in r²SCAN+rVV10 at one k-point, without spin. A cell counts as relaxed if no force is over 0.15 eV/Å. A learned potential proposes how the ions follow a strain or a field, and directions in which it slides are pinned. That can leave one cell's modulus a fifth too high. The moduli are Voigt's averages, an upper bound. Neighbours are counted within 1.32 times the cation's usual distance to its three nearest anions, and their means are over the cations. The mean bond length averages each kind of bond's median. The formation energy is from the elements' crystals and molecules, whose runs had their own cutoff and k-meshes, with no correction. The electrons' responses are plain r²SCAN's. The spectrum is of independent electrons on a finer mesh, with the empty bands raised by HSE06's shift. Tauc's line is fitted where α is 30,000 to 200,000 per cm, and no gap is given where it ends well below the cells' lowest transitions. The index is at 633 nm, from ε∞ in a finite field, with that spectrum's dispersion.", "check_against_measurements": {"summary": "Against measurements on dense films and bulk glasses of oxides and oxynitrides, this method's mean error, and its root-mean-square error in a change, were: density 1% low and 5% (45 cases); Young's modulus 18% low and 21% (29 cases); index 1% high and 3% (34 cases); dielectric constant κ 3% low and 37% (76 cases); Tauc gap 13% low and 23% (31 cases, and 1 with no value). Over amorphous materials of all sorts, they were 1% high and 2% for 50 bond lengths, and 1% high and 13% for 53 coordination numbers. No formation energy or thermal conductivity was compared.", "properties": {"density": {"bar": "met", "least_change_taken_as_resolved": "12%"}, "Young's modulus": {"bar": "missed, with an error in a change of 21% (23% among films), against a bar of 11% and 64% for predicting no change", "least_change_taken_as_resolved": "26%"}, "refractive index": {"bar": "missed, with an error in a change of 4.1% among films, against a bar of 3.5% and 19% for predicting no change", "least_change_taken_as_resolved": "7%"}, "dielectric constant κ": {"bar": "missed, with an error in a change of 37% (45% among films), against a bar of 15% and 90% for predicting no change", "least_change_taken_as_resolved": "57%"}, "Tauc gap": {"bar": "missed, with an error in a change of 23%, against a bar of 9% and 39% for predicting no change", "least_change_taken_as_resolved": "26%"}, "mean bond length": {"bar": "missed, with an error in a change of 2.7% among films, against a bar of 2% and 22% for predicting no change", "least_change_taken_as_resolved": "4%"}, "mean coordination number": {"bar": "missed, with an error in a change of 13% (15% among films), against a bar of 10% and 69% for predicting no change", "least_change_taken_as_resolved": "17%"}}}, "atoms_in_the_cell": {"Hf": 19, "La": 11, "N": 11, "O": 54, "Zr": 8}, "density_g_per_cm3": 7.813, "youngs_modulus_gpa": 114.691, "mean_coordination": 6.395, "mean_bond_length_angstrom": 2.25, "formation_energy_ev_per_atom": -3.38, "static_dielectric_constant": 22.389, "refractive_index": 2.229, "tauc_gap_ev": 3.721, "bulk_modulus_gpa": 108.508, "shear_modulus_gpa": 43.318, "electronic_dielectric_constant": 4.76, "hse06_gap_between_levels_at_gamma_ev": 4.055, "failures": [], "structure_from_the_learned_potential": {"cubic_cell_side_angstrom": 11.301, "positions_angstrom": {"Hf": [[10.891, 11.049, 2.112], [5.786, 7.99, 1.555], [7.587, 3.183, 4.964], [11.035, 8.463, 4.668], [10.519, 1.561, 8.173], [2.566, 8.868, 2.401], [5.07, 2.481, 10.668], [5.187, 10.722, 11.072], [4.065, 1.705, 5.095], [8.849, 0.237, 5.183], [4.785, 3.979, 7.876], [10.623, 7.186, 1.541], [2.081, 8.5, 10.399], [10.532, 5.016, 6.24], [8.31, 9.311, 2.732], [5.31, 7.525, 9.283], [1.612, 3.87, 8.815], [7.156, 5.686, 7.178], [0.104, 9.77, 7.694]], "La": [[10.918, 3.593, 0.672], [7.463, 1.77, 1.991], [10.436, 6.696, 9.392], [3.337, 5.534, 0.068], [7.36, 5.466, 0.011], [6.247, 0.562, 7.631], [2.451, 6.777, 7.219], [8.756, 10.364, 10.642], [8.077, 8.575, 7.324], [4.633, 4.324, 3.186], [0.686, 2.071, 4.903]], "N": [[10.033, 10.316, 3.818], [6.785, 1.001, 10.943], [6.464, 3.367, 9.284], [0.889, 7.745, 3.029], [4.608, 9.768, 1.615], [3.707, 9.131, 4.164], [3.252, 7.203, 9.502], [6.836, 6.96, 5.636], [5.215, 5.956, 7.888], [5.5, 6.885, 11.204], [1.47, 10.359, 1.633]], "O": [[7.382, 6.849, 9.088], [9.855, 9.236, 1.315], [8.679, 0.801, 8.81], [11.178, 5.374, 2.234], [7.372, 11.086, 3.385], [2.642, 5.024, 2.252], [2.929, 7.717, 0.861], [4.65, 2.139, 6.964], [4.208, 8.43, 6.741], [9.53, 0.672, 0.981], [4.935, 11.093, 5.609], [3.11, 10.248, 10.578], [0.084, 11.222, 9.178], [9.212, 6.078, 7.436], [0.461, 5.296, 7.942], [3.815, 0.686, 3.25], [10.491, 0.289, 6.502], [7.14, 9.58, 0.938], [0.407, 7.663, 11.262], [10.072, 8.835, 6.405], [0.721, 1.486, 2.505], [5.966, 9.579, 9.448], [1.224, 9.264, 5.845], [7.198, 4.412, 3.187], [9.686, 9.048, 8.961], [4.386, 0.845, 9.43], [5.441, 6.536, 3.063], [9.678, 5.914, 0.151], [0.316, 6.637, 5.493], [1.138, 4.65, 10.595], [0.35, 4.276, 4.645], [3.297, 6.235, 4.842], [7.745, 7.165, 1.828], [8.711, 4.917, 5.196], [3.608, 3.587, 9.652], [10.154, 2.941, 9.644], [0.887, 8.177, 8.634], [1.826, 1.56, 11.111], [2.379, 0.677, 5.622], [8.451, 3.31, 0.506], [2.854, 4.446, 7.363], [5.238, 3.904, 0.802], [4.42, 1.131, 0.766], [7.842, 1.701, 6.289], [6.484, 8.721, 3.61], [6.354, 4.039, 6.378], [9.344, 7.623, 3.664], [7.578, 10.426, 6.217], [10.564, 3.048, 6.746], [5.875, 2.338, 4.118], [8.966, 1.961, 3.96], [2.936, 3.155, 4.43], [1.321, 1.997, 8.258], [2.226, 10.389, 7.937]], "Zr": [[2.517, 0.781, 1.576], [7.641, 6.304, 3.821], [8.088, 2.373, 10.014], [1.386, 5.725, 3.672], [3.101, 10.094, 6.047], [2.33, 0.529, 9.406], [5.231, 10.482, 3.507], [4.851, 7.538, 4.949]]}}, "structure_relaxed_by_dft": {"cubic_cell_side_angstrom": 11.232, "positions_angstrom": {"Hf": [[10.82, 10.957, 2.068], [5.49, 7.891, 1.634], [7.474, 3.115, 4.933], [10.942, 8.37, 4.601], [10.507, 1.507, 8.105], [2.59, 8.733, 2.545], [5.072, 2.554, 10.632], [5.264, 10.686, 11.087], [3.968, 1.726, 5.171], [8.75, 0.192, 5.084], [4.716, 3.995, 7.847], [10.702, 7.233, 1.456], [1.972, 8.708, 9.927], [10.45, 4.917, 6.169], [8.159, 9.195, 2.617], [5.233, 7.592, 9.088], [1.538, 3.811, 8.793], [7.12, 5.61, 7.095], [11.221, 9.702, 7.56]], "La": [[11.098, 3.303, 0.754], [7.502, 1.89, 1.95], [10.415, 6.6, 9.299], [3.197, 5.636, 0.068], [7.27, 5.589, 11.177], [6.24, 0.574, 7.652], [2.391, 6.65, 7.046], [8.705, 10.365, 10.537], [7.944, 8.56, 7.299], [4.534, 4.273, 3.124], [0.655, 1.987, 4.799]], "N": [[9.951, 10.192, 3.767], [6.837, 1.106, 10.843], [6.448, 3.476, 9.242], [0.897, 7.605, 3.034], [4.421, 9.798, 1.675], [3.68, 9.092, 4.26], [3.194, 7.31, 9.439], [6.929, 6.965, 5.599], [5.107, 5.983, 7.703], [5.419, 7.011, 11.049], [1.406, 10.171, 1.675]], "O": [[7.244, 6.826, 8.934], [9.749, 9.21, 1.223], [8.658, 0.85, 8.741], [11.069, 5.345, 2.051], [7.338, 11.032, 3.335], [2.444, 4.609, 2.135], [3.548, 7.18, 1.796], [4.596, 2.122, 7.023], [4.309, 8.429, 6.818], [9.57, 0.767, 0.866], [4.88, 11.068, 5.616], [3.074, 10.313, 10.683], [0.108, 11.106, 9.116], [9.147, 5.876, 7.472], [0.457, 5.211, 7.837], [3.603, 0.707, 3.317], [10.419, 0.205, 6.442], [6.943, 9.652, 0.892], [0.808, 7.639, 11.216], [9.934, 8.685, 6.314], [0.728, 1.452, 2.405], [6.008, 9.634, 9.306], [1.189, 9.21, 5.814], [7.216, 4.249, 3.111], [9.64, 9.013, 8.87], [4.426, 0.871, 9.446], [5.578, 6.359, 3.269], [9.472, 6.374, 0.09], [0.308, 6.513, 5.433], [1.077, 4.694, 10.521], [0.165, 4.168, 4.459], [3.269, 6.194, 4.749], [7.499, 7.215, 1.847], [8.586, 4.822, 5.237], [3.557, 3.602, 9.638], [10.28, 2.913, 9.566], [0.804, 8.034, 8.381], [1.866, 1.609, 11.06], [2.335, 0.656, 5.774], [8.539, 3.423, 0.462], [2.794, 4.388, 7.344], [5.203, 4.017, 0.778], [4.58, 1.163, 0.864], [7.812, 1.679, 6.263], [6.307, 8.738, 3.599], [6.207, 4.012, 6.273], [9.309, 7.532, 3.494], [7.456, 10.365, 6.14], [10.561, 2.961, 6.668], [5.756, 2.25, 4.083], [8.941, 1.929, 3.937], [2.848, 3.203, 4.544], [1.374, 1.935, 8.174], [2.271, 10.121, 8.122]], "Zr": [[2.614, 0.565, 1.508], [7.629, 6.187, 3.754], [8.118, 2.473, 9.941], [1.338, 5.554, 3.566], [3.097, 10.0, 6.097], [2.395, 0.597, 9.36], [5.187, 10.539, 3.543], [4.902, 7.473, 4.99]]}}, "run_times": ["melt and quench on the learned potential PET-MAD-S 1.6 (with VASP's single points, to correct its pressure), 6 runs (100 to 103 atoms): 5,540 to 7,752 s each on 4 vCPUs (AMD EPYC, Intel Xeon).", "r²SCAN+rVV10 relaxation in VASP, 6 runs (100 to 103 atoms): 738 to 4,973 s each on 16 vCPUs (AMD EPYC).", "r²SCAN response to a field in VASP, 4 runs (103 atoms): 1,870 to 3,508 s each on 16 vCPUs (AMD EPYC, Intel Xeon).", "r²SCAN+rVV10 force constants in VASP, 4 runs (103 atoms): 678 to 2,569 s each on 16 vCPUs (AMD EPYC, Intel Xeon).", "r²SCAN+rVV10 elastic constants in VASP, 6 runs (100 to 103 atoms): 1,024 to 3,090 s each on 16 vCPUs (AMD EPYC, Intel Xeon).", "HSE06 levels in VASP, 4 runs (103 atoms): 283 to 346 s each on 16 vCPUs (AMD EPYC, Intel Xeon).", "r²SCAN optical spectrum in VASP, 4 runs (103 atoms): 690 to 1,267 s each on 16 vCPUs (AMD EPYC, Intel Xeon)."]}